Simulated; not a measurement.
{"formula": "SrAsH", "space_group": "R3m", "property": "effective masses", "method": {"name": "r²SCAN without spin–orbit coupling or phonons, as the bare bands' conductivity masses, averaged over each edge's carriers at 300 K", "program": "The DFT code and BoltzTraP2 26.3.1", "known_error": "In our tests against HSE06 with spin–orbit coupling, r²SCAN's mean masses were 8% off for the electrons of 12 semiconductors and 13% off for the holes of nine, which were mostly too light."}, "notes": ["A carrier's mass is the harmonic mean over directions.", "The distance to the next band is the least at one k-point, among the states within 0.1 eV of the edge.", "Spin–orbit coupling splits a degenerate valence top, and can make the holes' density-of-states mass lighter.", "Coordinates of k are in the reciprocal axes of the conventional cell."], "structure": {"cell": {"a": 4.764, "c": 10.241}, "sites": [["Sr", "3a", 0, 0, 0], ["As", "3a", 0, 0, 0.4996], ["H", "3a", 0, 0, 0.6498]], "relaxed_in": "r²SCAN", "starting_structure": "a calculated one from the Alexandria database"}, "values": {"electron_mass_mₑ": 0.39, "electron_masses_by_direction_mₑ": {"in the ab plane": 0.44, "along c": 0.32}, "electron_density_of_states_mass_mₑ": 1.0, "effective_density_of_conduction_states_at_300_K_per_cm3": 2.5e+19, "conduction_bottom_at": "zone-boundary point k = (0, 0.5, 1)", "distance_to_the_next_conduction_band_eV": 3.03, "hole_mass_mₑ": 0.46, "hole_masses_by_direction_mₑ": {"in the ab plane": 0.43, "along c": 0.51}, "hole_density_of_states_mass_mₑ": 0.7, "effective_density_of_valence_states_at_300_K_per_cm3": 1.5e+19, "valence_top_at": "Γ", "distance_to_the_next_valence_band_eV": 0.0}, "ground_state": {"method": "r²SCAN", "program": "dft", "energy_above_hull_meV_per_atom": 0, "magnetic_order": "none"}, "notes_on_the_results": {"notes": ["Two bands meet at the valence top, to within 5 meV.", "The remaining notes are on the crystal's structure and ground state.", "At its size, the gap in r²SCAN is typically 20 to 40% too narrow, by our tests, and can be under half the real one."]}, "run_times": {"this_property": ["r²SCAN single point with band energies, 6 runs (3 atoms, 175 k-points): from 5 s (bands at 88 k-points) to 8 s (bands at 320 k-points) on 4 vCPUs (AMD EPYC), summing to 39 s.", "BoltzTraP2, band interpolation and Boltzmann transport (3 atoms, 3 bands, 608 irreducible k-points): 40 s on 4 vCPUs (Intel Xeon).", "Together these used 5.3 vCPU-minutes."]}}